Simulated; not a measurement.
{"formula": "MgGeO3", "space_group": "R-3", "property": "surface energy and band edges", "of": {"face": "(0 1 -1 2)", "termination": "O, with O at 0.18 Å and Mg at 0.40 Å beneath it as cut"}, "method": {"name": "r²SCAN on a slab, with HSE06 for the band edges that are marked so", "program": "dft", "known_error": "In our tests on ten faces, ionisation energies were on average 0.4 eV off in HSE06 and 0.8 in r²SCAN, and up to 1.1 and 1.7 too low (MgO), and seven faces' affinities 0.3 and 0.4 eV off on average, and up to 0.9 and 1.2; the surface energy is untested."}, "notes": ["The band edges are the crystal's own, and leave out the face's states in the gap.", "The cut breaks 7.5 Ge–O (1.86 Å) and 7.5 Mg–O (2.02 Å) bonds per nm², for the two new faces together.", "The slab is bare and stoichiometric. A learned potential (PET-OMat) chose its cut and starting positions, from which r²SCAN relaxed it, with its middle held. A reconstruction may have been missed.", "The remaining notes are on the crystal's structure and ground state.", "The measured crystal that matches it was made under high pressure, and may be only metastable at normal pressure.", "A real form can lie above another if it is made at high pressure or temperature. DFT can also misrank two forms, as r²SCAN puts rutile above anatase, and hcp Co above bcc.", "The gap in r²SCAN is typically 20 to 30% too narrow, by our tests."], "caution": "The crystal's structure or ground state is in some doubt; see the notes after the results.", "structure": {"cell": {"a": 4.943, "c": 13.749}, "sites": [["Mg", "6c", 0, 0, 0.1415], ["Ge", "6c", 0, 0, 0.3463], ["O", "18f", 0.0175, 0.3759, 0.9227]], "relaxed_in": "r²SCAN", "starting_structure": "a measured one from the Crystallography Open Database", "slab": {"atoms": 50, "thickness_A": 18.2, "surface_cell": {"a": 4.94, "b": 5.4, "gamma": 90.0}}}, "values": {"surface_energy_J_per_m2": 1.44, "ionisation_energy_eV": 7.28, "electron_affinity_eV": 2.42, "ionisation_energy_hse06_eV": 8.02, "electron_affinity_hse06_eV": 2.08, "gap_at_face_eV": 3.89, "filled_surface_states_above_valence_top_eV": 0.6, "empty_surface_states_below_conduction_bottom_eV": 0.37, "tensile_surface_stress_averaged_over_directions_N_per_m": 0.8, "outer_atoms_move_out_from_slab_middle_A": {"O": -0.01}}, "ground_state": {"method": "r²SCAN", "program": "dft", "energy_above_hull_meV_per_atom": 9, "magnetic_order": "none"}, "notes_on_the_results": {"notes": ["The remaining notes are on the crystal's structure and ground state.", "The crystal lies 9 meV per atom above another structure of this formula, a measured one (COD 9000963) in space group C2/c."]}, "run_times": {"this_property": ["The learned potential PET-OMat, first guess at the structure, which DFT may not use (10 atoms): 12 s on 4 vCPUs (AMD EPYC).", "The learned potential PET-OMat, screening and relaxations of candidate slabs, 3 runs (at most 128 atoms): from 49 s (1 face) to 6.1 min (14 faces) on 16 vCPUs (AMD EPYC), summing to 8.0 min.", "r²SCAN relaxation in a fixed cell, 6 runs (cell with vacuum): from 9 s (30 atoms, 16 k-points, 6 steps) to 18 s (50 atoms, 12 k-points, 7 steps) on 16 vCPUs (AMD EPYC), summing to 75 s.", "r²SCAN single point, 7 runs: from 6 s to 13 s (both of those: 30 atoms, 9 k-points, cell with vacuum) on 4 vCPUs (AMD EPYC), summing to 60 s.", "r²SCAN single point, 5 runs (cell with vacuum): from 9 s (50 atoms, 25 k-points) to 21 s (50 atoms, 20 k-points) on 16 vCPUs (AMD EPYC), summing to 71 s.", "r²SCAN single point with band energies, 3 runs (50 atoms, cell with vacuum): from 19 s (25 k-points, bands at 14 k-points) to 37 s (20 k-points, bands at 38 k-points) on 16 vCPUs (AMD EPYC), summing to 84 s.", "r²SCAN single point with band energies, 2 runs (10 atoms, bands at 1 k-point): 5 s (4×4×4 k-mesh) and 5 s (81 k-points) on 4 vCPUs (AMD EPYC).", "HSE06 single point with band energies (10 atoms, 4×4×4 k-mesh, bands at 2 k-points): 12 s on 16 vCPUs (Intel Xeon).", "HSE06 single point, 3 runs (30 atoms, 9 k-points, cell with vacuum): 45 s to 1.9 min each on 16 vCPUs (AMD EPYC), summing to 4.4 min.", "Together these used 4.5 vCPU-hours.", "These runs were for 3 cuts of its faces together."]}}